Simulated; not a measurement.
{"step": "Al(CH2CHCH2)I2* → AlI2* + CH2CHCH2*", "face": "CoAl(110)", "about": "Part of a network of reactions for the thermal atomic layer deposition of CoAl on itself. The slab was cut from the crystal at rev-vdW-DF2's lattice (a = 2.839 Å), and is 6.2 Å thick, with its lowest 50% of atoms held and Al and Co outermost. It's the face that NiAl and RhAl have lowest in rev-vdW-DF2, and its surface energy is 5% above that of CoAl's own lowest, (210), at the middle of the film's range of chemical potentials. In rev-vdW-DF2's tests of this slab with Cl, CO and an adatom, a finer k-mesh than the energies' moved an energy of adsorption by up to 0.02 eV (0.8%), a wider cell (where the site was the same) by 0.006 eV (0.3%), and more held layers by 0.04 eV (1.9%), where the percentages are of those energies' mean size. The clean slab has no moment in rev-vdW-DF2, but r²SCAN+rVV10 has a magnetic state that is 41 meV an atom lower, which isn't used.", "method": "Plane-wave PAW DFT in our DFT code. rev-vdW-DF2 made the structures and vibrations, from starts that learned potentials proposed, and r²SCAN+rVV10, optB88-vdW and RPBE are single points on those structures. optB88-vdW is close kin to rev-vdW-DF2, so their agreement shows little, and RPBE has no dispersion, so it binds large fragments too weakly. A star marks what is adsorbed. Each fragment is alone in its cell on a clean face, where a film that grows is crowded and rough. Energies are electronic, with no zero-point energy unless they say so. The slab is Al56Co56, with its lowest 56 atoms held, in a cell of 1.60 nm² by 22.5 Å, with a dipole correction. Its k-mesh is 2×2 shifted for structures and 2×2 shifted for energies, which are extrapolated from a Gaussian smearing of 0.2 eV. Each energy had a search for lower electronic states. rev-vdW-DF2's also tested for a magnet, and the other methods have spin only where it found one. Wavenumbers are with the slab held still, so by the reduced mass the stretch of a bond to one of its atoms is too low, by up to about half where that atom is much the lighter. Reactants and products are each at their lowest found, and apart, from runs that aren't among those timed here. Free molecules and solids were relaxed in rev-vdW-DF2 too, in cells and meshes of their own, and each method has one cutoff for them and the slab. Atoms count as bonded within 1.22 times the sum of their covalent radii plus 0.1 Å, and hollows of different stacking aren't told apart.", "search": "The learned potential PET-MAD began 32 scans, and refined the lowest, which it also tried at 24 other places. Another learned potential climbed from 32 copies of the lowest tops. DFT tried 2 of the lowest paths, and a lower one may exist. Moves between sites and conformers are taken to be faster than the step. One calculator jumped between all these structures, which is the likely cause of any warning on its trajectory's energy.", "known_errors": ["Against 15 barriers of small molecules on Ru, Rh, Ir and NiAl, derived from measurements (three are those of functionals that match molecular beams, one of them RPBE), the mean absolute error was 0.41 eV (46% of the mean size) in rev-vdW-DF2, 0.50 (55%) in r²SCAN+rVV10, 0.35 (39%) in optB88-vdW and 0.16 (18%) in RPBE. On average rev-vdW-DF2 put the 7 from the gas 0.56 eV (77%) too low, the 5 splittings on the surface 0.29 eV (31%) too low and the 3 recombinations 0.28 eV (22%) too high. In rev-vdW-DF2, 29 differences between them of over 0.2 eV (0.87 on average) were 58% off, and 86% had the right sign. So rev-vdW-DF2 missed our pass mark (0.2 eV and 25%, with differences under 50% off and 85% right in sign). RPBE met it. Trends between faces are barely tested. No measured case had a halogen, a precursor or a large ligand, or was on Mo or a silicide.", "In all 26 whole reactions that were checked against tabulated enthalpies (of metal halides, carbonyls and RuO₄), all four methods put the way from the gaseous precursor to the film too far uphill, by a mean 1.6 to 1.9 eV a molecule (47% to 57% of the mean size). Their spread doesn't show this error, and how it's shared among the steps is unknown.", "A random 162 steps were searched again on PET-MAD alone, about three times as hard and from another seed. In rev-vdW-DF2 its top was over 0.1 eV lower (about 14% of a typical barrier) in 24, and that much higher in 11. Only 10 of the lower ones were converged saddles that lead to the products, and those were at most 0.5 eV lower.", "As a test of the program alone, VASP made r²SCAN+rVV10 single points on the same structures for 1099 steps of smaller fragments without spin. Its barriers differed from our DFT code's by a mean 0.004 eV (0.6% of their mean size), and by at most 0.03."], "outcome": "On the lowest proposed path DFT couldn't converge this step's saddle, so the barrier is only an estimate, which may be too high or too low. The top is no stationary point: DFT relaxed it with its reacting coordinates held where PET-MAD's path was highest, and with springs on any other bond within the adsorbate that was about to part. ", "reaction_energy_eV": {"rev-vdW-DF2": -0.46, "r²SCAN+rVV10": -0.44, "optB88-vdW": -0.55, "RPBE": -0.94, "range": "0.50 eV, 84% of their mean size (0.11 eV without RPBE)", "signs": "agree"}, "in_rev-vdW-DF2": {"apart": {"Al(CH2CHCH2)I2*": "Al to 2 Al and 2 Co; C to 1 Co; C to 1 Al and 2 Co; H to 1 Co; I to 2 Al and 2 Co (×2)", "AlI2*": "Al to 2 Al and 2 Co; I to 2 Al and 2 Co", "CH2CHCH2*": "C to 1 Co (×3)"}, "at_the_top": {"bonds_to_the_slab_Å": {"Al1–Co(s)": [2.25, 2.95], "Al1–Al(s)": [2.74], "C2–Co(s)": [2.12, 2.2], "C2–Al(s)": [2.28], "H3–Co(s)": [1.83], "C5–Co(s)": [2.27], "I10–Co(s)": [2.66], "I11–Co(s)": [2.61, 2.72], "I11–Al(s)": [2.81]}, "own_bonds_Å": {"C2–H3": 1.15, "C2–C5": 1.48, "C5–C7": 1.39, "Al1–I10": 2.73, "Al1–I11": 3.13}, "bader_charge_e": -0.4, "bader_charges_e": {"Al1": 1.17, "C2": -0.49, "C5": -0.08, "C7": -0.12, "I10": -0.52, "I11": -0.43}, "work_function_eV": {"clean": 5.01, "with_it": 4.38}, "d_band_centre_of_the_bonded_atoms_when_clean_eV": -0.72, "largest_move_of_a_slab_atom_Å": 0.26, "wavenumbers_cm-1": "128i 37 51 57 74 76 90 111 124 145 163 240 290 307 365 475 554 717 732 897 917 1012 1088 1185 1228 1288 1372 1461 2433 2819 3019 3031 3133", "structure_Å": "Al1 0.00 0.00 1.90; C2 3.98 2.91 1.57; H3 5.10 3.07 1.73; H4 3.48 3.79 2.03; C5 3.53 1.67 2.23; H6 4.31 0.91 2.42; C7 2.33 1.52 2.90; H8 2.21 0.70 3.61; H9 1.60 2.34 2.92; I10 -1.85 -1.89 2.56; I11 -2.25 2.16 2.10; Al(s) -1.47 0.83 -0.25; Co(s) 0.82 0.05 -0.20; Co(s) -1.51 -1.60 -0.06; Al(s) 3.08 4.21 -0.08; Co(s) 3.20 1.73 -0.01; Co(s) 5.40 3.23 -0.08; Co(s) -1.55 3.32 -0.13; Co(s) -3.77 1.72 -0.11"}}, "notes": ["Whatever has over nine atoms other than H, or touched its own image, is in a wider cell than the rest. Each energy is taken against its own cell's clean slab.", "No barrier was sought between the gas and its adsorbed state."], "doubts": ["Some of these results are doubtful; see the notes after them."], "notes_on_the_results": {"doubts": ["AlI2* is 0.52 eV higher in rev-vdW-DF2 in the lowest pose found with no bond past the usual limit."]}, "run_times": ["a search for a fragment's poses with the learned potential PET-MAD (123 atoms): 1,487 s on 16 vCPUs (Intel Xeon).", "a search for a step's saddles with the learned potential PET-MAD (123 atoms): 1,918 s on 16 vCPUs (AMD EPYC).", "rev-vdW-DF2 search for a saddle and its ends in our DFT code, with the learned potential PET-MAD choosing the steps, 2 runs (123 atoms): 918 to 1,579 s each on 16 vCPUs (AMD EPYC).", "rev-vdW-DF2 relaxation of a slab in our DFT code (112 atoms): 90 s on 16 vCPUs (AMD EPYC).", "rev-vdW-DF2 single point on a slab in our DFT code, with a search for lower electronic states, 3 runs (112 to 123 atoms): 47 to 1,302 s each on 16 vCPUs (AMD EPYC, Intel Xeon).", "r²SCAN+rVV10 single point on a slab in our DFT code, with a search for lower electronic states, 2 runs (112 to 123 atoms): 147 to 213 s each on 16 vCPUs (AMD EPYC).", "optB88-vdW single point on a slab in our DFT code, with a search for lower electronic states, 2 runs (112 to 123 atoms): 67 to 199 s each on 16 vCPUs (AMD EPYC, Intel Xeon).", "RPBE single point on a slab in our DFT code, with a search for lower electronic states, 2 runs (112 to 123 atoms): 47 to 95 s each on 16 vCPUs (AMD EPYC).", "searches for saddles and their ends with a learned potential, and not DFT (123 atoms): 24 s on one shared H100.", "rev-vdW-DF2 force constants of an adsorbate by finite differences in our DFT code, 2 runs (123 atoms): 1,360 to 1,401 s each on 16 vCPUs (AMD EPYC, Intel Xeon)."]}